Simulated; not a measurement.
{"formula": "C19H18O3", "space_group": "Cc", "property": "orbital make-up of the electronic states", "method": {"name": "r²SCAN+rVV10, with Löwdin's projections of the states", "program": "our DFT code", "known_error": "In our tests on 61 crystals, our DFT code and VASP agreed within 0.05 eV on a centre and 1 point on a share nine times in ten, but another choice of orbitals often changes a share by 10 to 60% of itself, and typically moves a centre by 0.1 eV, or by 0.3 for an early metal's d and 0.7 for a metal's p."}, "notes": ["Our DFT code projects the states on free atoms' orbitals, made orthogonal by Löwdin's method, and our own script averages over energy, so counts and shares are approximate.", "A shell's centre is the mean energy of the middle 80% of its filled states, over all its element's atoms, and its marks are the means around their 10% and 90% points. Its count includes its share of the bonds, so a formally empty shell has one too.", "What a shell has below the lowest energy that is counted, as in the 2s bands of N, O and F, is left out, so its count can be short.", "Energies are from the valence-band top, and states are counted down to −12 eV. A shell may have gaps between its marks, so its centre is a mean and needn't be a level. Weight in a distant band can pull a mark far out, and the centre too.", "The shares of the highest filled and the lowest empty state are means over any states that are degenerate with them. Those within 0.3 eV can differ, since a flatter band nearby can outweigh that state.", "The rest of the states lies in shells that aren't named, such as most elements' outer s, or in no orbital, as between the atoms.", "The remaining notes are on the crystal's structure and ground state.", "In a crystal of molecules, the gap in r²SCAN+rVV10 was typically 35 to 45% narrower than by G₀W₀ in our tests."], "values": {"filled_shells": {"C 2p": {"electrons_per_atom": 2.8, "centre_eV": -5.39, "lower_mark_eV": -9.6, "upper_mark_eV": -1.5}, "H 1s": {"electrons_per_atom": 0.7, "centre_eV": -5.98, "lower_mark_eV": -9.8, "upper_mark_eV": -3.3}, "O 2p": {"electrons_per_atom": 4.2, "centre_eV": -5.0, "lower_mark_eV": -8.5, "upper_mark_eV": -1.5}}, "shares_within_0.3_eV_of_the_valence_band_top_percent": {"C 2p": 76, "O 2p": 21, "H 1s": 2, "the rest": 1}, "shares_within_0.3_eV_of_the_conduction_band_bottom_percent": {"C 2p": 93, "O 2p": 1, "H 1s": 1, "the rest": 5}, "shares_of_the_highest_filled_state_percent": {"C 2p": 75, "O 2p": 21, "H 1s": 2, "the rest": 1}, "shares_of_the_lowest_empty_state_percent": {"C 2p": 93, "H 1s": 1, "O 2p": 1, "the rest": 5}}, "structure": {"cell": {"a": 8.652, "b": 21.72, "c": 7.976, "beta": 107.29}, "sites": [["C", "4a", 0, 0.0119, 0], ["C", "4a", 0.0248, 0.0864, 0.6344], ["C", "4a", 0.0359, 0.3224, 0.6378], ["C", "4a", 0.0381, 0.4332, 0.6664], ["C", "4a", 0.049, 0.1838, 0.7839], ["C", "4a", 0.0526, 0.4581, 0.1929], ["C", "4a", 0.1027, 0.3782, 0.6197], ["C", "4a", 0.1141, 0.1273, 0.7617], ["C", "4a", 0.1092, 0.1837, 0.2906], ["C", "4a", 0.1749, 0.2389, 0.2488], ["C", "4a", 0.1875, 0.1289, 0.2897], ["C", "4a", 0.3067, 0.3404, 0.055], ["C", "4a", 0.3218, 0.2396, 0.2107], ["C", "4a", 0.3308, 0.1262, 0.24], ["C", "4a", 0.3705, 0.3972, 0.0303], ["C", "4a", 0.3936, 0.2989, 0.1812], ["C", "4a", 0.3984, 0.1823, 0.1995], ["C", "4a", 0.404, 0.069, 0.2253], ["C", "4a", 0.4285, 0.2072, 0.7073], ["H", "4a", -0.0014, 0.1846, 0.3279], ["H", "4a", 0.0756, 0.0523, 0.0076], ["H", "4a", 0.0531, 0.459, 0.3301], ["H", "4a", 0.0879, 0.2809, 0.6015], ["H", "4a", 0.1184, 0.2146, 0.8858], ["H", "4a", 0.131, 0.4215, 0.173], ["H", "4a", 0.1384, 0.0866, 0.3253], ["H", "4a", 0.2064, 0.3809, 0.5699], ["H", "4a", 0.1857, 0.3286, 0.9746], ["H", "4a", 0.2331, 0.1136, 0.8443], ["H", "4a", 0.2989, 0.4282, 0.9315], ["H", "4a", 0.3491, 0.0276, 0.2573], ["H", "4a", 0.391, 0.4762, 0.536], ["H", "4a", 0.387, 0.2234, 0.8164], ["H", "4a", 0.3885, 0.1599, 0.6769], ["H", "4a", 0.3773, 0.236, 0.5916], ["H", "4a", 0.4289, 0.0491, 0.6079], ["H", "4a", 0.4644, 0.494, 0.8659], ["O", "4a", 0.0961, 0.0316, 0.6208], ["O", "4a", 0.1006, 0.294, 0.2517], ["O", "4a", 0.1174, 0.4858, 0.6485]], "relaxed_in": "r²SCAN+rVV10", "starting_structure": "a measured one from the Crystallography Open Database"}, "ground_state": {"method": "r²SCAN+rVV10", "program": "our DFT code", "energy_above_hull_meV_per_atom": 199, "magnetic_order": "none"}, "run_times": {"this_property": ["Our DFT code, r²SCAN+rVV10 single point with density of states (80 atoms, 4×4×4 k-mesh, 392-point k-mesh for the density of states): 9.2 min on 16 vCPUs (Intel Xeon)."]}}